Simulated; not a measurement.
{"formula": "Cu4Zn4Al", "space_group": "I4/mmm", "property": "electric field gradients and quadrupole couplings", "method": {"name": "r²SCAN", "program": "dft", "known_error": "In our tests on 74 crystals, 83 quadrupole couplings of various elements lay typically 10% from the measured ones, and within 25% four times in five, though small ones can be far off."}, "notes": ["The gradients are for atoms at rest. Vzz is the tensor's principal value of largest size. A coupling is the size of eQVzz/h, for the isotope's tabulated quadrupole moment Q (Stone, IAEA, INDC(NDS)-0833, 2021)."], "caution": "Some of these results are doubtful; see the notes after them.", "structure": {"cell": {"a": 7.793, "c": 3.786}, "sites": [["Cu", "8i", 0.3345, 0, 0], ["Zn", "8h", 0.3297, 0.3297, 0], ["Al", "2a", 0, 0, 0]], "relaxed_in": "r²SCAN", "starting_structure": "a calculated one from the Alexandria database"}, "values": {"sites": {"Cu": {"Vzz_1e21_V_per_m2": -0.74, "asymmetry": 0.44, "Vzz_axis": "along c", "isotope": "63Cu", "quadrupole_coupling_size_MHz": 3.96, "highest_NQR_line_MHz": 2.04}, "Zn": {"Vzz_1e21_V_per_m2": 0.87, "asymmetry": 0.31, "isotope": "67Zn", "quadrupole_coupling_size_MHz": 2.58, "highest_NQR_line_MHz": 0.76}, "Al": {"Vzz_1e21_V_per_m2": 0.47, "asymmetry": 0.0, "isotope": "27Al", "quadrupole_coupling_size_MHz": 1.68, "highest_NQR_line_MHz": 0.505}}}, "ground_state": {"method": "r²SCAN", "program": "dft", "energy_above_hull_meV_per_atom": 80, "magnetic_order": "none"}, "notes_on_the_results": {"notes": ["At Cu, a coarser mesh of k-points changes the gradient by 7%.", "By Löwdin's projections, Cu's d orbitals hold 9.80 electrons, and dxy + dx²−y² − (dxz + dyz)/2 − dz² is −0.01, with z along the axis of Vzz. These counts move charge from anions to cations, so they compare only between sites with like neighbours, and to about 0.03 electron. A positive imbalance makes Vzz more positive, but uneven p orbitals, which aren't counted, often outweigh it.", "At Zn and Al, a coarser mesh of k-points may change the gradient by up to a quarter, or by 0.04 × 10²¹ V/m² where it is small."]}, "run_times": {"this_property": ["r²SCAN single point with electric field gradients (9 atoms, 3,993 k-points): 22 s on 16 vCPUs (AMD EPYC).", "r²SCAN single point with electric field gradients (9 atoms, 1,536 k-points): 31 s on 4 vCPUs (AMD EPYC).", "r²SCAN single point (9 atoms, 1,029 k-points): 35 s on 4 vCPUs (AMD EPYC).", "Together these used 10 vCPU-minutes."]}}